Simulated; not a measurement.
{"formula": "CuMgZnF6", "space_group": "P4_2nm", "property": "band gap", "method": {"name": "HSE06, without phonons or spin–orbit coupling", "program": "dft", "known_error": "In our tests on 44 magnetic insulators of 3d metals, HSE06 missed the measured gap, mostly an edge of absorption, by 0.7 eV on average, and was usually too wide."}, "notes": ["Whether the gap is direct is judged in the zone of the magnetic cell, which is twice as large as the crystal's primitive cell and folds its bands.", "Excitations within a partly filled d shell can absorb light far below this gap.", "The remaining notes are on the crystal's structure and ground state.", "r²SCAN can choose the wrong magnetic order, or give one to a crystal that really has none."], "values": {"band_gap_eV": 4.48, "gap_type": "direct", "least_direct_gap_eV": 4.48, "sizes_of_the_largest_moments_within_atomic_spheres_μB": {"Cu": 0.85}}, "structure": {"cell": {"a": 4.6, "c": 9.493}, "sites": [["Cu", "2a", 0, 0, 0], ["Mg", "2a", 0, 0, 0.3331], ["Zn", "2a", 0, 0, 0.669], ["F", "4c", 0.1977, 0.1977, 0.1724], ["F", "4c", 0.2041, 0.2041, 0.4975], ["F", "4c", 0.2021, 0.2021, 0.8322]], "relaxed_in": "r²SCAN", "starting_structure": "a calculated one from the Alexandria database"}, "ground_state": {"method": "r²SCAN", "program": "dft", "energy_above_hull_meV_per_atom": 24, "band_gap_eV": 1.12, "magnetic_order": "antiferromagnetic"}, "run_times": {"this_property": ["HSE06 single point with band energies (36 atoms, 45 k-points, bands at 9 k-points, spin-polarised): 2.9 min on 32 vCPUs (AMD EPYC)."]}}